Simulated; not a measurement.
{"series": "Te on Sb's site in different crystals, at a charge of +1, as a scatterer of heat", "what_changes": "the host, in order of its own conductivity", "about": "These values are gathered from the members' own records, and the series may have further members that aren't given here. A pair of members is compared in the methods that have both. The methods disagree on it if two put it in opposite orders, each by more than any stated margin, and it's otherwise too close to tell if one is within that margin. Signs are counted likewise. A percentage is null where the mean size is within the margin. Agreement between methods doesn't show that they're right.", "quantities": [{"quantity": "the thermal resistivity that 1e20 defects per cm³ add at 300 K, in m K/kW", "methods_and_checks": ["Each value is from VASP's force constants in that method, our T-matrix for one defect, and phono3py's Boltzmann equation, with our own sum over the three lowest branches. HSE06 and PBEsol take part of their force constants from r²SCAN, so the three aren't independent. Scattering by free carriers is left out, and for dopants that give them the measured added resistivity is typically four times r²SCAN's. For other impurities r²SCAN's is typically off by a factor of 1.6, either way. Both missed our pass mark of 1.5. Defects nearly always lower the conductivity, so the tally of signs says little here."]}, {"quantity": "the fall in the conductivity, as a mean over directions, at 300 K with 1e20 defects per cm³, in per cent", "methods_and_checks": ["Each value is from VASP's force constants in that method, our T-matrix for one defect, and phono3py's Boltzmann equation, with our own sum over the three lowest branches. HSE06 and PBEsol take part of their force constants from r²SCAN, so the three aren't independent. Scattering by free carriers is left out, and for dopants that give them the measured added resistivity is typically four times r²SCAN's. For other impurities r²SCAN's is typically off by a factor of 1.6, either way. Both missed our pass mark of 1.5. Defects nearly always lower the conductivity, so the tally of signs says little here."]}, {"quantity": "the guest's mean stiffness against being moved alone, as a change in per cent from that of the atom that it replaces", "methods_and_checks": ["Each value is from VASP's force constants in that method, our T-matrix for one defect, and phono3py's Boltzmann equation, with our own sum over the three lowest branches. HSE06 and PBEsol take part of their force constants from r²SCAN, so the three aren't independent. Scattering by free carriers is left out, and for dopants that give them the measured added resistivity is typically four times r²SCAN's. For other impurities r²SCAN's is typically off by a factor of 1.6, either way. Both missed our pass mark of 1.5."]}]}